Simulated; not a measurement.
{"formula": "Pa2MgIr2", "space_group": "P4/mbm", "property": "electric field gradients and quadrupole couplings", "method": {"name": "r²SCAN", "program": "dft", "known_error": "These runs use's own PAW data, which differ from the ground state's."}, "notes": ["The gradients are for atoms at rest. Vzz is the tensor's principal value of largest size. A coupling is the size of eQVzz/h, for the isotope's tabulated quadrupole moment Q (Stone, IAEA, INDC(NDS)-0833, 2021).", "Spin–orbit coupling is left out, which can move the gradients at and beside Pa and Ir. In our tests it moved some heavy elements' by next to nothing, and Bi's in Bi₂Se₃ by over half.", "The remaining notes are on the crystal's structure and ground state.", "Few compounds of Pa have been made, so a missing competing phase is likelier than usual.", "DFT can miss strong correlation in the 5f bands of protactinium, so the real states at the Fermi level may be quite different."], "caution": "Some of these results are doubtful; see the notes after them.", "values": {"sites": {"Pa": {"Vzz_1e21_V_per_m2": null}, "Mg": {"Vzz_1e21_V_per_m2": 0.78, "asymmetry": 0.0, "isotope": "25Mg", "quadrupole_coupling_size_MHz": 3.77, "highest_NQR_line_MHz": 1.13}, "Ir": {"Vzz_1e21_V_per_m2": 27.5, "asymmetry": 0.72, "Vzz_axis": "along c", "isotope": "191Ir", "quadrupole_coupling_size_MHz": 542, "highest_NQR_line_MHz": 294}}}, "structure": {"cell": {"a": 7.63, "c": 3.62}, "sites": [["Pa", "4g", 0.1684, 0.6684, 0], ["Mg", "2b", 0, 0, 0.5], ["Ir", "4h", 0.362, 0.862, 0.5]], "relaxed_in": "r²SCAN", "starting_structure": "a calculated one from the Open Quantum Materials Database"}, "ground_state": {"method": "r²SCAN", "program": "dft", "energy_above_hull_meV_per_atom": 3, "magnetic_order": "none"}, "notes_on_the_results": {"notes": ["In 10²¹ V/m², Vzz comes out as +5.4 (asymmetry 0.81) at Pa. That isn't given as a value, since the f shell may be partly filled, and this calculation can't be relied on for which of its orbitals are filled.", "By Löwdin's projections in the DFT code, Ir's d orbitals hold 7.88 electrons, and dxy + dx²−y² − (dxz + dyz)/2 − dz² is −0.02, with z along the axis of Vzz. These counts move charge from anions to cations, so they compare only between sites with like neighbours, and to about 0.03 electron. A positive imbalance makes Vzz more positive, but uneven p orbitals, which aren't counted, often outweigh it.", "The gradient at Ir is less sure than the known error says.", "At Mg, a coarser mesh of k-points may change the gradient by up to a quarter, or by 0.04 × 10²¹ V/m² where it is small.", "Where the asymmetry is near 1, Vzz's sign and axis say little."]}, "run_times": {"this_property": ["r²SCAN single point with electric field gradients (10 atoms, 1,944 k-points): 86 s on 4 vCPUs (Intel Xeon).", "r²SCAN single point with electric field gradients on a coarser k-mesh as a check (10 atoms, 882 k-points): 74 s on 4 vCPUs (Intel Xeon).", "r²SCAN single point (10 atoms, 448 k-points): 85 s on 4 vCPUs (Intel Xeon).", "Together these used 16 vCPU-minutes."]}}